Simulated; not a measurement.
{"material": "amorphous Si₀.₈B₀.₂O₁.₉ on GaN", "family": "amorphous insulators on GaN and silicon carbide", "design": {"channel": "GaN", "host": "Si", "guest": "B", "share": 0.2, "nitrogen": 0}, "what": "one periodic stack of amorphous Si₀.₈B₀.₂O₁.₉ and GaN(0001), with two interfaces", "formula": "Ga120B8H18N120O85Si32", "method": "Quenched from the melt with the learned potential PET-MAD, and partly relaxed in r²SCAN with the channel's inner planes held. The barriers use this stack's line-up, HSE06 edges for the channel, and dielectric-dependent PBE0 edges for the vibrating glass. The channel is two mirrored halves, whose backs are capped with hydrogen and face each other across a gap.", "check_against_measurements": {"summary": "Barriers for holes were compared with 18 photoemission values from three groups, mostly of simple oxides on GaN. A change of insulator within one group's values was 0.63 eV off, against 1.03 eV for predicting no change, but among the metal oxides alone it was hardly better than predicting no change. Barriers for electrons failed the same check (1.6 eV off, no better than no change), and oxynitrides, the interface's own dipole and the other properties are unchecked.", "properties": {"barrier for holes": {"bar": "missed, with an error in a change of 0.63 eV, where 0.5 was allowed and predicting no change gives 1.03", "least_change_taken_as_resolved": "0.65 eV"}}, "failed": {"barrier for electrons": "an error in a change of 1.63 eV, against a bar of 0.50 and 1.60 for predicting no change"}}, "known_limit": "Against 12 measured cases on GaN and SiC, ten of this method's conduction edges were within about 0.8 eV, as often high as low. MgO's was about 3 eV too low, and that of an oxide of Al and Ti 1.5 eV too high. So a change in the barrier for electrons between insulators was no better than predicting none.", "caveats": ["By our own rule, a cell is partly crystallised if its cations' strongest Bragg peak is over half a perfect crystal's. Glassy ones have 0.15 to 0.4 of it, and some lie between.", "The hybrid's gaps of these glasses can miss those of real films by about 2 eV either way. Silica's is 9.9 eV against a measured 8.9 (Afanas'ev and Stesmans, 2000), and MgO's barriers on GaN are 2.3 eV for holes and 0.1 for electrons, against a measured 1.2 and 2.8 (Supardan and colleagues, 2019)."], "against_photoemission": "This very pair wasn't compared. In the check's SiO₂ on GaN, the barrier for holes is within 0.1 eV of the median of 2 series of measurements (whose values span 1.2 eV). This design may miss by another amount.", "quench_ps": 13.8, "partly_crystallised": false, "strongest_bragg_peak_of_the_cations": 0.264, "barriers_ev": {"electrons": 4.076, "holes": 2.889}, "r2scan_gap_at_one_k_point_ev": 2.417, "largest_force_left_ev_angstrom": 0.063, "structure_from_learned_potential": {"lattice_angstrom": [[9.567, 5.524, 0.0], [-9.567, 5.524, 0.0], [0.0, 0.0, 46.059]], "sites_fractional": [["Ga", 0.9937, 0.4857, 0.6087], ["Ga", 0.1674, 0.8285, 0.6091], ["Ga", 0.9965, 0.0013, 0.6105], ["Ga", 0.1672, 0.3303, 0.6021], ["Ga", 0.3351, 0.6657, 0.6114], ["Ga", 0.3319, 0.1622, 0.6103], ["Ga", 0.4977, 0.4921, 0.6098], ["Ga", 0.6662, 0.8295, 0.6097], ["Ga", 0.5001, 0.0037, 0.608], ["Ga", 0.6641, 0.338, 0.608], ["Ga", 0.8321, 0.6634, 0.6038], ["Ga", 0.8248, 0.1633, 0.6136], ["N", 0.1631, 0.6567, 0.5969], ["N", 0.3314, 0.9967, 0.5941], ["N", 0.1665, 0.1626, 0.5954], ["N", 0.3341, 0.4994, 0.5952], ["N", 0.4997, 0.8347, 0.5961], ["N", 0.4926, 0.3256, 0.5938], ["N", 0.664, 0.6593, 0.5944], ["N", 0.8296, 0.9984, 0.5961], ["N", 0.667, 0.1718, 0.5956], ["N", 0.8368, 0.5002, 0.5939], ["N", 0.0003, 0.8338, 0.5966], ["N", 0.996, 0.3204, 0.5942], ["Ga", 0.1667, 0.6651, 0.5537], ["Ga", 0.3339, 0.0005, 0.5526], ["Ga", 0.1673, 0.1647, 0.5524], ["Ga", 0.3352, 0.5017, 0.5524], ["Ga", 0.5001, 0.8338, 0.5534], ["Ga", 0.4986, 0.3319, 0.5526], ["Ga", 0.6653, 0.6657, 0.5522], ["Ga", 0.8327, 0.0005, 0.5538], ["Ga", 0.6674, 0.1675, 0.5532], ["Ga", 0.8336, 0.4991, 0.5518], ["Ga", 0.0013, 0.8348, 0.5528], ["Ga", 0.9976, 0.3308, 0.552], ["N", 0.0, 0.5, 0.5389], ["N", 0.1667, 0.8333, 0.5389], ["N", 0.0, 0.0, 0.5389], ["N", 0.1667, 0.3333, 0.5389], ["N", 0.3333, 0.6667, 0.5389], ["N", 0.3333, 0.1667, 0.5389], ["N", 0.5, 0.5, 0.5389], ["N", 0.6667, 0.8333, 0.5389], ["N", 0.5, 0.0, 0.5389], ["N", 0.6667, 0.3333, 0.5389], ["N", 0.8333, 0.6667, 0.5389], ["N", 0.8333, 0.1667, 0.5389], ["Ga", 0.0, 0.5, 0.4964], ["Ga", 0.1667, 0.8333, 0.4964], ["Ga", 0.0, 0.0, 0.4964], ["Ga", 0.1667, 0.3333, 0.4964], ["Ga", 0.3333, 0.6667, 0.4964], ["Ga", 0.3333, 0.1667, 0.4964], ["Ga", 0.5, 0.5, 0.4964], ["Ga", 0.6667, 0.8333, 0.4964], ["Ga", 0.5, 0.0, 0.4964], ["Ga", 0.6667, 0.3333, 0.4964], ["Ga", 0.8333, 0.6667, 0.4964], ["Ga", 0.8333, 0.1667, 0.4964], ["N", 0.1667, 0.6667, 0.4825], ["N", 0.3333, 1.0, 0.4825], ["N", 0.1667, 0.1667, 0.4825], ["N", 0.3333, 0.5, 0.4825], ["N", 0.5, 0.8333, 0.4825], ["N", 0.5, 0.3333, 0.4825], ["N", 0.6667, 0.6667, 0.4825], ["N", 0.8333, 1.0, 0.4825], ["N", 0.6667, 0.1667, 0.4825], ["N", 0.8333, 0.5, 0.4825], ["N", 0.0, 0.8333, 0.4825], ["N", 1.0, 0.3333, 0.4825], ["Ga", 0.1667, 0.6667, 0.44], ["Ga", 0.3333, 1.0, 0.44], ["Ga", 0.1667, 0.1667, 0.44], ["Ga", 0.3333, 0.5, 0.44], ["Ga", 0.5, 0.8333, 0.44], ["Ga", 0.5, 0.3333, 0.44], ["Ga", 0.6667, 0.6667, 0.44], ["Ga", 0.8333, 1.0, 0.44], ["Ga", 0.6667, 0.1667, 0.44], ["Ga", 0.8333, 0.5, 0.44], ["Ga", 0.0, 0.8333, 0.44], ["Ga", 1.0, 0.3333, 0.44], ["N", 0.0, 0.5, 0.4261], ["N", 0.1667, 0.8333, 0.4261], ["N", 0.0, 0.0, 0.4261], ["N", 0.1667, 0.3333, 0.4261], ["N", 0.3333, 0.6667, 0.4261], ["N", 0.3333, 0.1667, 0.4261], ["N", 0.5, 0.5, 0.4261], ["N", 0.6667, 0.8333, 0.4261], ["N", 0.5, 0.0, 0.4261], ["N", 0.6667, 0.3333, 0.4261], ["N", 0.8333, 0.6667, 0.4261], ["N", 0.8333, 0.1667, 0.4261], ["Ga", 0.0, 0.5, 0.3836], ["Ga", 0.1667, 0.8333, 0.3836], ["Ga", 0.0, 0.0, 0.3836], ["Ga", 0.1667, 0.3333, 0.3836], ["Ga", 0.3333, 0.6667, 0.3836], ["Ga", 0.3333, 0.1667, 0.3836], ["Ga", 0.5, 0.5, 0.3836], ["Ga", 0.6667, 0.8333, 0.3836], ["Ga", 0.5, 0.0, 0.3836], ["Ga", 0.6667, 0.3333, 0.3836], ["Ga", 0.8333, 0.6667, 0.3836], ["Ga", 0.8333, 0.1667, 0.3836], ["N", 0.1667, 0.6667, 0.3697], ["N", 0.3333, 1.0, 0.3697], ["N", 0.1667, 0.1667, 0.3697], ["N", 0.3333, 0.5, 0.3697], ["N", 0.5, 0.8333, 0.3697], ["N", 0.5, 0.3333, 0.3697], ["N", 0.6667, 0.6667, 0.3697], ["N", 0.8333, 1.0, 0.3697], ["N", 0.6667, 0.1667, 0.3697], ["N", 0.8333, 0.5, 0.3697], ["N", 0.0, 0.8333, 0.3697], ["N", 1.0, 0.3333, 0.3697], ["H", 0.3333, 1.0, 0.3476], ["H", 0.1667, 0.1667, 0.3476], ["H", 0.3333, 0.5, 0.3476], ["H", 0.5, 0.8333, 0.3476], ["H", 0.6667, 0.6667, 0.3476], ["H", 0.6667, 0.1667, 0.3476], ["H", 0.8333, 0.5, 0.3476], ["H", 0.0, 0.8333, 0.3476], ["H", 1.0, 0.3333, 0.3476], ["Ga", 0.0029, 0.5013, 0.0007], ["Ga", 0.1682, 0.8308, 0.0022], ["Ga", 0.0028, 0.9986, 0.0021], ["Ga", 0.172, 0.3258, 0.998], ["Ga", 0.3309, 0.6673, 0.9969], ["Ga", 0.336, 0.1645, 0.0002], ["Ga", 0.498, 0.5015, 0.0], ["Ga", 0.6626, 0.8285, 0.9996], ["Ga", 0.4997, 0.9954, 0.0001], ["Ga", 0.6686, 0.3348, 0.0045], ["Ga", 0.839, 0.6698, 0.0021], ["Ga", 0.835, 0.1604, 0.9969], ["N", 0.1685, 0.666, 0.0153], ["N", 0.3365, 0.0009, 0.0143], ["N", 0.1713, 0.1621, 0.0156], ["N", 0.3309, 0.5002, 0.0127], ["N", 0.4972, 0.8297, 0.014], ["N", 0.5007, 0.3325, 0.0143], ["N", 0.6683, 0.6628, 0.0138], ["N", 0.831, 0.9952, 0.0136], ["N", 0.6702, 0.167, 0.0123], ["N", 0.8341, 0.4998, 0.0144], ["N", 0.0007, 0.8308, 0.0162], ["N", 0.0017, 0.3287, 0.0116], ["Ga", 0.168, 0.6669, 0.0567], ["Ga", 0.3338, 0.0005, 0.0565], ["Ga", 0.1676, 0.1665, 0.057], ["Ga", 0.3321, 0.5005, 0.0553], ["Ga", 0.4986, 0.8317, 0.0559], ["Ga", 0.499, 0.3332, 0.0569], ["Ga", 0.6667, 0.6663, 0.0563], ["Ga", 0.8325, 0.9991, 0.056], ["Ga", 0.6675, 0.1654, 0.0561], ["Ga", 0.8346, 0.501, 0.0572], ["Ga", 0.0005, 0.8334, 0.0575], ["Ga", 0.0005, 0.3319, 0.055], ["N", 0.0, 0.5, 0.0703], ["N", 0.1667, 0.8333, 0.0703], ["N", 0.0, 0.0, 0.0703], ["N", 0.1667, 0.3333, 0.0703], ["N", 0.3333, 0.6667, 0.0703], ["N", 0.3333, 0.1667, 0.0703], ["N", 0.5, 0.5, 0.0703], ["N", 0.6667, 0.8333, 0.0703], ["N", 0.5, 0.0, 0.0703], ["N", 0.6667, 0.3333, 0.0703], ["N", 0.8333, 0.6667, 0.0703], ["N", 0.8333, 0.1667, 0.0703], ["Ga", 0.0, 0.5, 0.1128], ["Ga", 0.1667, 0.8333, 0.1128], ["Ga", 0.0, 0.0, 0.1128], ["Ga", 0.1667, 0.3333, 0.1128], ["Ga", 0.3333, 0.6667, 0.1128], ["Ga", 0.3333, 0.1667, 0.1128], ["Ga", 0.5, 0.5, 0.1128], ["Ga", 0.6667, 0.8333, 0.1128], ["Ga", 0.5, 0.0, 0.1128], ["Ga", 0.6667, 0.3333, 0.1128], ["Ga", 0.8333, 0.6667, 0.1128], ["Ga", 0.8333, 0.1667, 0.1128], ["N", 0.1667, 0.6667, 0.1267], ["N", 0.3333, 1.0, 0.1267], ["N", 0.1667, 0.1667, 0.1267], ["N", 0.3333, 0.5, 0.1267], ["N", 0.5, 0.8333, 0.1267], ["N", 0.5, 0.3333, 0.1267], ["N", 0.6667, 0.6667, 0.1267], ["N", 0.8333, 1.0, 0.1267], ["N", 0.6667, 0.1667, 0.1267], ["N", 0.8333, 0.5, 0.1267], ["N", 0.0, 0.8333, 0.1267], ["N", 1.0, 0.3333, 0.1267], ["Ga", 0.1667, 0.6667, 0.1692], ["Ga", 0.3333, 1.0, 0.1692], ["Ga", 0.1667, 0.1667, 0.1692], ["Ga", 0.3333, 0.5, 0.1692], ["Ga", 0.5, 0.8333, 0.1692], ["Ga", 0.5, 0.3333, 0.1692], ["Ga", 0.6667, 0.6667, 0.1692], ["Ga", 0.8333, 1.0, 0.1692], ["Ga", 0.6667, 0.1667, 0.1692], ["Ga", 0.8333, 0.5, 0.1692], ["Ga", 0.0, 0.8333, 0.1692], ["Ga", 1.0, 0.3333, 0.1692], ["N", 0.0, 0.5, 0.1831], ["N", 0.1667, 0.8333, 0.1831], ["N", 0.0, 0.0, 0.1831], ["N", 0.1667, 0.3333, 0.1831], ["N", 0.3333, 0.6667, 0.1831], ["N", 0.3333, 0.1667, 0.1831], ["N", 0.5, 0.5, 0.1831], ["N", 0.6667, 0.8333, 0.1831], ["N", 0.5, 0.0, 0.1831], ["N", 0.6667, 0.3333, 0.1831], ["N", 0.8333, 0.6667, 0.1831], ["N", 0.8333, 0.1667, 0.1831], ["Ga", 0.0, 0.5, 0.2256], ["Ga", 0.1667, 0.8333, 0.2256], ["Ga", 0.0, 0.0, 0.2256], ["Ga", 0.1667, 0.3333, 0.2256], ["Ga", 0.3333, 0.6667, 0.2256], ["Ga", 0.3333, 0.1667, 0.2256], ["Ga", 0.5, 0.5, 0.2256], ["Ga", 0.6667, 0.8333, 0.2256], ["Ga", 0.5, 0.0, 0.2256], ["Ga", 0.6667, 0.3333, 0.2256], ["Ga", 0.8333, 0.6667, 0.2256], ["Ga", 0.8333, 0.1667, 0.2256], ["N", 0.1667, 0.6667, 0.2394], ["N", 0.3333, 1.0, 0.2394], ["N", 0.1667, 0.1667, 0.2394], ["N", 0.3333, 0.5, 0.2394], ["N", 0.5, 0.8333, 0.2394], ["N", 0.5, 0.3333, 0.2394], ["N", 0.6667, 0.6667, 0.2394], ["N", 0.8333, 1.0, 0.2394], ["N", 0.6667, 0.1667, 0.2394], ["N", 0.8333, 0.5, 0.2394], ["N", 0.0, 0.8333, 0.2394], ["N", 1.0, 0.3333, 0.2394], ["H", 0.3333, 1.0, 0.2616], ["H", 0.1667, 0.1667, 0.2616], ["H", 0.3333, 0.5, 0.2616], ["H", 0.5, 0.8333, 0.2616], ["H", 0.6667, 0.6667, 0.2616], ["H", 0.6667, 0.1667, 0.2616], ["H", 0.8333, 0.5, 0.2616], ["H", 0.0, 0.8333, 0.2616], ["H", 1.0, 0.3333, 0.2616], ["O", 0.1921, 0.9064, 0.8645], ["Si", 0.9734, 0.2877, 0.755], ["O", 0.3145, 0.5193, 0.7232], ["O", 0.3292, 0.9743, 0.9157], ["O", 0.2528, 0.3582, 0.9084], ["Si", 0.7729, 0.5818, 0.9354], ["O", 0.8601, 0.5786, 0.9085], ["Si", 0.5057, 0.3533, 0.9453], ["O", 0.8105, 0.8948, 0.7436], ["O", 0.8772, 0.7027, 0.9591], ["Si", 0.6105, 0.0337, 0.6713], ["O", 0.9154, 0.8946, 0.8224], ["O", 0.2821, 0.659, 0.9585], ["O", 0.8075, 0.067, 0.7064], ["Si", 0.705, 0.0971, 0.727], ["Si", 0.2153, 0.8331, 0.7188], ["Si", 0.6702, 0.9046, 0.8218], ["O", 0.8104, 0.1177, 0.9585], ["O", 0.0254, 0.7347, 0.8242], ["Si", 0.2008, 0.9647, 0.8969], ["O", 0.4349, 0.8375, 0.8664], ["O", 0.0629, 0.4428, 0.7416], ["O", 0.0719, 0.1393, 0.8186], ["Si", 0.1316, 0.5611, 0.9441], ["O", 0.2262, 0.9781, 0.8064], ["O", 0.6464, 0.7653, 0.6464], ["B", 0.2966, 0.2316, 0.7619], ["Si", 0.1778, 0.533, 0.7169], ["Si", 0.1372, 0.2885, 0.934], ["O", 0.7886, 0.6072, 0.7011], ["Si", 0.9483, 0.455, 0.6732], ["O", 0.0989, 0.4014, 0.9456], ["O", 0.4696, 0.4392, 0.6477], ["O", 0.7017, 0.2557, 0.8669], ["B", 0.5564, 0.3555, 0.7576], ["O", 0.8245, 0.0455, 0.823], ["O", 0.312, 0.9617, 0.6967], ["O", 0.7341, 0.0842, 0.6482], ["O", 0.9336, 0.8192, 0.6642], ["O", 0.4821, 0.0302, 0.6502], ["O", 0.0901, 0.4684, 0.687], ["O", 0.6575, 0.8263, 0.7912], ["O", 0.5581, 0.3748, 0.6886], ["O", 0.9984, 0.9974, 0.6993], ["O", 0.3674, 0.6569, 0.6496], ["O", 0.5323, 0.6862, 0.745], ["Si", 0.9434, 0.4998, 0.8982], ["Si", 0.7241, 0.2107, 0.8994], ["B", 0.5599, 0.4034, 0.6595], ["O", 0.0045, 0.1563, 0.9194], ["O", 0.4103, 0.5872, 0.8639], ["O", 0.5272, 0.5184, 0.8223], ["Si", 0.1468, 0.2922, 0.8029], ["O", 0.3102, 0.1225, 0.6496], ["B", 0.976, 0.9573, 0.6705], ["O", 0.4292, 0.1871, 0.9584], ["O", 0.2017, 0.0935, 0.7582], ["O", 0.2955, 0.8074, 0.8258], ["O", 0.0534, 0.7775, 0.7111], ["O", 0.7092, 0.4293, 0.8361], ["O", 0.4846, 0.9796, 0.961], ["O", 0.6669, 0.63, 0.9241], ["Si", 0.6519, 0.8392, 0.7562], ["Si", 0.9379, 0.7059, 0.686], ["O", 0.7933, 0.9015, 0.9267], ["O", 0.2304, 0.1218, 0.8941], ["Si", 0.6443, 0.762, 0.9313], ["O", 0.9231, 0.3783, 0.6422], ["O", 0.5409, 0.8739, 0.6815], ["O", 0.4579, 0.4462, 0.9624], ["O", 0.0211, 0.3082, 0.7888], ["B", 0.7754, 0.3876, 0.8548], ["O", 0.2457, 0.8867, 0.7521], ["Si", 0.3887, 0.4657, 0.8419], ["O", 0.476, 0.3369, 0.9111], ["Si", 0.9254, 0.7726, 0.8048], ["O", 0.2418, 0.4166, 0.8253], ["O", 0.1029, 0.5866, 0.9099], ["O", 0.617, 0.1191, 0.7012], ["Si", 0.3195, 0.9914, 0.6621], ["O", 0.1909, 0.2519, 0.9634], ["O", 0.9125, 0.4779, 0.8634], ["B", 0.4245, 0.8642, 0.8378], ["O", 0.7525, 0.0821, 0.9013], ["O", 0.0049, 0.8381, 0.7742], ["O", 0.0101, 0.1709, 0.742], ["O", 0.6676, 0.4006, 0.7394], ["O", 0.8614, 0.3456, 0.9127], ["Si", 0.842, 0.0658, 0.9281], ["O", 0.9996, 0.0467, 0.6487], ["Si", 0.0291, 0.8586, 0.9493], ["Si", 0.3323, 0.2872, 0.8929], ["O", 0.5927, 0.7563, 0.964], ["O", 0.0019, 0.5491, 0.9631], ["O", 0.7766, 0.6357, 0.7995], ["O", 0.6671, 0.4032, 0.6441], ["O", 0.9998, 0.9728, 0.9634], ["O", 0.5823, 0.3723, 0.7867], ["O", 0.2637, 0.3106, 0.7791], ["O", 0.5377, 0.7569, 0.9071], ["Si", 0.5146, 0.7278, 0.667], ["O", 0.209, 0.8463, 0.6473], ["O", 0.6779, 0.4291, 0.9523], ["O", 0.5883, 0.1717, 0.919], ["O", 0.6461, 0.8098, 0.8508], ["O", 0.6118, 0.9586, 0.7469], ["O", 0.0547, 0.8719, 0.9146], ["Si", 0.454, 0.0659, 0.9379], ["O", 0.4221, 0.2872, 0.7477], ["O", 0.2388, 0.7004, 0.717], ["O", 0.373, 0.3328, 0.8598], ["O", 0.806, 0.2246, 0.749], ["O", 0.9737, 0.61, 0.6647], ["O", 0.1584, 0.8541, 0.9636], ["B", 0.9393, 0.0289, 0.8212], ["Si", 0.6498, 0.4893, 0.8115], ["Si", 0.5117, 0.7481, 0.8729], ["O", 0.5173, 0.6393, 0.6946], ["Si", 0.1721, 0.9495, 0.7728], ["O", 0.8187, 0.3898, 0.696], ["Si", 0.9131, 0.0292, 0.7232], ["Si", 0.1835, 0.8572, 0.8313], ["O", 0.5422, 0.938, 0.8213], ["Si", 0.7053, 0.4378, 0.7056], ["B", 0.4551, 0.6158, 0.7209]]}, "structure_after_r2scan": {"lattice_angstrom": [[9.567, 5.524, 0.0], [-9.567, 5.524, 0.0], [0.0, 0.0, 46.059]], "sites_fractional": [["Ga", 0.9973, 0.4918, 0.6082], ["Ga", 0.1659, 0.832, 0.61], ["Ga", 0.9954, 0.0005, 0.6106], ["Ga", 0.1648, 0.3295, 0.6031], ["Ga", 0.3377, 0.6713, 0.6114], ["Ga", 0.3325, 0.1653, 0.6097], ["Ga", 0.4962, 0.4985, 0.6083], ["Ga", 0.6669, 0.8315, 0.6084], ["Ga", 0.4999, 0.0076, 0.6078], ["Ga", 0.672, 0.35, 0.6076], ["Ga", 0.8191, 0.6508, 0.6092], ["Ga", 0.8246, 0.1627, 0.6124], ["N", 0.1665, 0.663, 0.5971], ["N", 0.331, 0.9992, 0.5941], ["N", 0.1664, 0.1635, 0.5949], ["N", 0.33, 0.5009, 0.5952], ["N", 0.5013, 0.8397, 0.5956], ["N", 0.4962, 0.3305, 0.5945], ["N", 0.663, 0.663, 0.5938], ["N", 0.8306, 0.0008, 0.5956], ["N", 0.667, 0.1767, 0.5959], ["N", 0.8418, 0.5032, 0.5925], ["N", 0.9928, 0.8281, 0.5982], ["N", 0.9952, 0.3227, 0.5949], ["Ga", 0.1671, 0.6665, 0.5538], ["Ga", 0.3333, 0.0002, 0.5526], ["Ga", 0.167, 0.1649, 0.5524], ["Ga", 0.3343, 0.5017, 0.5525], ["Ga", 0.5004, 0.8345, 0.5532], ["Ga", 0.4992, 0.3323, 0.5527], ["Ga", 0.6668, 0.6664, 0.5523], ["Ga", 0.833, 0.0006, 0.5535], ["Ga", 0.6672, 0.1684, 0.5533], ["Ga", 0.8344, 0.5009, 0.5515], ["Ga", 0.9986, 0.8322, 0.5542], ["Ga", 0.9976, 0.3312, 0.5524], ["N", 0.0, 0.5, 0.5389], ["N", 0.1667, 0.8333, 0.5389], ["N", 0.0, 0.0, 0.5389], ["N", 0.1667, 0.3333, 0.5389], ["N", 0.3333, 0.6667, 0.5389], ["N", 0.3333, 0.1667, 0.5389], ["N", 0.5, 0.5, 0.5389], ["N", 0.6667, 0.8333, 0.5389], ["N", 0.5, 0.0, 0.5389], ["N", 0.6667, 0.3333, 0.5389], ["N", 0.8333, 0.6667, 0.5389], ["N", 0.8333, 0.1667, 0.5389], ["Ga", 0.0, 0.5, 0.4964], ["Ga", 0.1667, 0.8333, 0.4964], ["Ga", 0.0, 0.0, 0.4964], ["Ga", 0.1667, 0.3333, 0.4964], ["Ga", 0.3333, 0.6667, 0.4964], ["Ga", 0.3333, 0.1667, 0.4964], ["Ga", 0.5, 0.5, 0.4964], ["Ga", 0.6667, 0.8333, 0.4964], ["Ga", 0.5, 0.0, 0.4964], ["Ga", 0.6667, 0.3333, 0.4964], ["Ga", 0.8333, 0.6667, 0.4964], ["Ga", 0.8333, 0.1667, 0.4964], ["N", 0.1667, 0.6667, 0.4825], ["N", 0.3333, 1.0, 0.4825], ["N", 0.1667, 0.1667, 0.4825], ["N", 0.3333, 0.5, 0.4825], ["N", 0.5, 0.8333, 0.4825], ["N", 0.5, 0.3333, 0.4825], ["N", 0.6667, 0.6667, 0.4825], ["N", 0.8333, 1.0, 0.4825], ["N", 0.6667, 0.1667, 0.4825], ["N", 0.8333, 0.5, 0.4825], ["N", 0.0, 0.8333, 0.4825], ["N", 1.0, 0.3333, 0.4825], ["Ga", 0.1667, 0.6667, 0.44], ["Ga", 0.3333, 1.0, 0.44], ["Ga", 0.1667, 0.1667, 0.44], ["Ga", 0.3333, 0.5, 0.44], ["Ga", 0.5, 0.8333, 0.44], ["Ga", 0.5, 0.3333, 0.44], ["Ga", 0.6667, 0.6667, 0.44], ["Ga", 0.8333, 1.0, 0.44], ["Ga", 0.6667, 0.1667, 0.44], ["Ga", 0.8333, 0.5, 0.44], ["Ga", 0.0, 0.8333, 0.44], ["Ga", 1.0, 0.3333, 0.44], ["N", 0.0, 0.5, 0.4261], ["N", 0.1667, 0.8333, 0.4261], ["N", 0.0, 0.0, 0.4261], ["N", 0.1667, 0.3333, 0.4261], ["N", 0.3333, 0.6667, 0.4261], ["N", 0.3333, 0.1667, 0.4261], ["N", 0.5, 0.5, 0.4261], ["N", 0.6667, 0.8333, 0.4261], ["N", 0.5, 0.0, 0.4261], ["N", 0.6667, 0.3333, 0.4261], ["N", 0.8333, 0.6667, 0.4261], ["N", 0.8333, 0.1667, 0.4261], ["Ga", 0.0, 0.5, 0.3836], ["Ga", 0.1667, 0.8333, 0.3836], ["Ga", 0.0, 0.0, 0.3836], ["Ga", 0.1667, 0.3333, 0.3836], ["Ga", 0.3333, 0.6667, 0.3836], ["Ga", 0.3333, 0.1667, 0.3836], ["Ga", 0.5, 0.5, 0.3836], ["Ga", 0.6667, 0.8333, 0.3836], ["Ga", 0.5, 0.0, 0.3836], ["Ga", 0.6667, 0.3333, 0.3836], ["Ga", 0.8333, 0.6667, 0.3836], ["Ga", 0.8333, 0.1667, 0.3836], ["N", 0.1667, 0.6667, 0.3697], ["N", 0.3333, 1.0, 0.3697], ["N", 0.1667, 0.1667, 0.3697], ["N", 0.3333, 0.5, 0.3697], ["N", 0.5, 0.8333, 0.3697], ["N", 0.5, 0.3333, 0.3697], ["N", 0.6667, 0.6667, 0.3697], ["N", 0.8333, 1.0, 0.3697], ["N", 0.6667, 0.1667, 0.3697], ["N", 0.8333, 0.5, 0.3697], ["N", 0.0, 0.8333, 0.3697], ["N", 1.0, 0.3333, 0.3697], ["H", 0.3333, 1.0, 0.3476], ["H", 0.1667, 0.1667, 0.3476], ["H", 0.3333, 0.5, 0.3476], ["H", 0.5, 0.8333, 0.3476], ["H", 0.6667, 0.6667, 0.3476], ["H", 0.6667, 0.1667, 0.3476], ["H", 0.8333, 0.5, 0.3476], ["H", 0.0, 0.8333, 0.3476], ["H", 1.0, 0.3333, 0.3476], ["Ga", 0.003, 0.504, 0.0005], ["Ga", 0.1679, 0.8328, 0.0018], ["Ga", 0.0026, 0.0011, 0.002], ["Ga", 0.1713, 0.3284, 0.9982], ["Ga", 0.3306, 0.6693, 0.997], ["Ga", 0.3363, 0.1667, 0.0005], ["Ga", 0.4971, 0.5029, 0.0006], ["Ga", 0.6629, 0.831, 0.9995], ["Ga", 0.499, 0.997, 0.9999], ["Ga", 0.6684, 0.3361, 0.0049], ["Ga", 0.8389, 0.6718, 0.0017], ["Ga", 0.8348, 0.1624, 0.9968], ["N", 0.1686, 0.6686, 0.0153], ["N", 0.3362, 0.0025, 0.0144], ["N", 0.1714, 0.1648, 0.0154], ["N", 0.3304, 0.5022, 0.013], ["N", 0.4973, 0.8316, 0.0138], ["N", 0.5008, 0.3345, 0.0145], ["N", 0.6685, 0.6652, 0.0136], ["N", 0.8312, 0.9975, 0.0136], ["N", 0.6699, 0.1681, 0.0125], ["N", 0.834, 0.5021, 0.0142], ["N", 0.0006, 0.8328, 0.016], ["N", 0.0012, 0.3314, 0.0116], ["Ga", 0.1681, 0.6674, 0.0566], ["Ga", 0.3336, 0.0005, 0.0564], ["Ga", 0.1675, 0.1667, 0.0569], ["Ga", 0.3318, 0.5008, 0.0555], ["Ga", 0.4985, 0.832, 0.0558], ["Ga", 0.4989, 0.3334, 0.057], ["Ga", 0.6669, 0.6668, 0.0562], ["Ga", 0.8325, 0.9994, 0.0559], ["Ga", 0.6674, 0.1654, 0.056], ["Ga", 0.8348, 0.5015, 0.0571], ["Ga", 0.0005, 0.8336, 0.0573], ["Ga", 0.0004, 0.3324, 0.055], ["N", 0.0, 0.5, 0.0703], ["N", 0.1667, 0.8333, 0.0703], ["N", 0.0, 0.0, 0.0703], ["N", 0.1667, 0.3333, 0.0703], ["N", 0.3333, 0.6667, 0.0703], ["N", 0.3333, 0.1667, 0.0703], ["N", 0.5, 0.5, 0.0703], ["N", 0.6667, 0.8333, 0.0703], ["N", 0.5, 0.0, 0.0703], ["N", 0.6667, 0.3333, 0.0703], ["N", 0.8333, 0.6667, 0.0703], ["N", 0.8333, 0.1667, 0.0703], ["Ga", 0.0, 0.5, 0.1128], ["Ga", 0.1667, 0.8333, 0.1128], ["Ga", 0.0, 0.0, 0.1128], ["Ga", 0.1667, 0.3333, 0.1128], ["Ga", 0.3333, 0.6667, 0.1128], ["Ga", 0.3333, 0.1667, 0.1128], ["Ga", 0.5, 0.5, 0.1128], ["Ga", 0.6667, 0.8333, 0.1128], ["Ga", 0.5, 0.0, 0.1128], ["Ga", 0.6667, 0.3333, 0.1128], ["Ga", 0.8333, 0.6667, 0.1128], ["Ga", 0.8333, 0.1667, 0.1128], ["N", 0.1667, 0.6667, 0.1267], ["N", 0.3333, 1.0, 0.1267], ["N", 0.1667, 0.1667, 0.1267], ["N", 0.3333, 0.5, 0.1267], ["N", 0.5, 0.8333, 0.1267], ["N", 0.5, 0.3333, 0.1267], ["N", 0.6667, 0.6667, 0.1267], ["N", 0.8333, 1.0, 0.1267], ["N", 0.6667, 0.1667, 0.1267], ["N", 0.8333, 0.5, 0.1267], ["N", 0.0, 0.8333, 0.1267], ["N", 1.0, 0.3333, 0.1267], ["Ga", 0.1667, 0.6667, 0.1692], ["Ga", 0.3333, 1.0, 0.1692], ["Ga", 0.1667, 0.1667, 0.1692], ["Ga", 0.3333, 0.5, 0.1692], ["Ga", 0.5, 0.8333, 0.1692], ["Ga", 0.5, 0.3333, 0.1692], ["Ga", 0.6667, 0.6667, 0.1692], ["Ga", 0.8333, 1.0, 0.1692], ["Ga", 0.6667, 0.1667, 0.1692], ["Ga", 0.8333, 0.5, 0.1692], ["Ga", 0.0, 0.8333, 0.1692], ["Ga", 1.0, 0.3333, 0.1692], ["N", 0.0, 0.5, 0.1831], ["N", 0.1667, 0.8333, 0.1831], ["N", 0.0, 0.0, 0.1831], ["N", 0.1667, 0.3333, 0.1831], ["N", 0.3333, 0.6667, 0.1831], ["N", 0.3333, 0.1667, 0.1831], ["N", 0.5, 0.5, 0.1831], ["N", 0.6667, 0.8333, 0.1831], ["N", 0.5, 0.0, 0.1831], ["N", 0.6667, 0.3333, 0.1831], ["N", 0.8333, 0.6667, 0.1831], ["N", 0.8333, 0.1667, 0.1831], ["Ga", 0.0, 0.5, 0.2256], ["Ga", 0.1667, 0.8333, 0.2256], ["Ga", 0.0, 0.0, 0.2256], ["Ga", 0.1667, 0.3333, 0.2256], ["Ga", 0.3333, 0.6667, 0.2256], ["Ga", 0.3333, 0.1667, 0.2256], ["Ga", 0.5, 0.5, 0.2256], ["Ga", 0.6667, 0.8333, 0.2256], ["Ga", 0.5, 0.0, 0.2256], ["Ga", 0.6667, 0.3333, 0.2256], ["Ga", 0.8333, 0.6667, 0.2256], ["Ga", 0.8333, 0.1667, 0.2256], ["N", 0.1667, 0.6667, 0.2394], ["N", 0.3333, 1.0, 0.2394], ["N", 0.1667, 0.1667, 0.2394], ["N", 0.3333, 0.5, 0.2394], ["N", 0.5, 0.8333, 0.2394], ["N", 0.5, 0.3333, 0.2394], ["N", 0.6667, 0.6667, 0.2394], ["N", 0.8333, 1.0, 0.2394], ["N", 0.6667, 0.1667, 0.2394], ["N", 0.8333, 0.5, 0.2394], ["N", 0.0, 0.8333, 0.2394], ["N", 1.0, 0.3333, 0.2394], ["H", 0.3333, 1.0, 0.2616], ["H", 0.1667, 0.1667, 0.2616], ["H", 0.3333, 0.5, 0.2616], ["H", 0.5, 0.8333, 0.2616], ["H", 0.6667, 0.6667, 0.2616], ["H", 0.6667, 0.1667, 0.2616], ["H", 0.8333, 0.5, 0.2616], ["H", 0.0, 0.8333, 0.2616], ["H", 1.0, 0.3333, 0.2616], ["O", 0.1985, 0.923, 0.8646], ["Si", 0.9856, 0.3204, 0.7547], ["O", 0.3304, 0.5516, 0.7243], ["O", 0.3316, 0.9918, 0.9156], ["O", 0.2544, 0.373, 0.9086], ["Si", 0.7716, 0.5933, 0.9347], ["O", 0.861, 0.592, 0.9081], ["Si", 0.5057, 0.3626, 0.9454], ["O", 0.8294, 0.9324, 0.7441], ["O", 0.8766, 0.7125, 0.9586], ["Si", 0.6211, 0.0527, 0.6711], ["O", 0.92, 0.913, 0.8211], ["O", 0.2828, 0.666, 0.9586], ["O", 0.8206, 0.0969, 0.706], ["Si", 0.7181, 0.1271, 0.7265], ["Si", 0.2301, 0.8634, 0.7196], ["Si", 0.6764, 0.9265, 0.8216], ["O", 0.8115, 0.1242, 0.9583], ["O", 0.0292, 0.7516, 0.8249], ["Si", 0.2027, 0.98, 0.8967], ["O", 0.4397, 0.8571, 0.866], ["O", 0.0776, 0.4784, 0.7427], ["O", 0.077, 0.1577, 0.8174], ["Si", 0.1317, 0.5718, 0.944], ["O", 0.2282, 0.996, 0.8069], ["O", 0.659, 0.7855, 0.6462], ["B", 0.2957, 0.2456, 0.7623], ["Si", 0.1934, 0.5637, 0.7179], ["Si", 0.1367, 0.3004, 0.9337], ["O", 0.804, 0.6315, 0.7047], ["Si", 0.9671, 0.4852, 0.6744], ["O", 0.0957, 0.4112, 0.9453], ["O", 0.4809, 0.4673, 0.6471], ["O", 0.6981, 0.2698, 0.8679], ["B", 0.5569, 0.366, 0.7573], ["O", 0.8313, 0.066, 0.8234], ["O", 0.3265, 0.9876, 0.6968], ["O", 0.7473, 0.108, 0.6487], ["O", 0.9381, 0.8423, 0.6669], ["O", 0.4903, 0.0433, 0.6499], ["O", 0.1073, 0.4952, 0.688], ["O", 0.6672, 0.8523, 0.7907], ["O", 0.5898, 0.405, 0.684], ["O", 0.0159, 0.0347, 0.699], ["O", 0.3797, 0.6789, 0.6495], ["O", 0.5524, 0.7203, 0.7437], ["Si", 0.9442, 0.5129, 0.8979], ["Si", 0.7247, 0.2245, 0.8999], ["B", 0.5888, 0.4564, 0.6572], ["O", 0.0055, 0.1692, 0.9186], ["O", 0.4142, 0.6061, 0.8633], ["O", 0.5292, 0.5327, 0.8219], ["Si", 0.1516, 0.3118, 0.8025], ["O", 0.3215, 0.1402, 0.6492], ["B", 0.9865, 0.9834, 0.671], ["O", 0.4307, 0.1968, 0.9588], ["O", 0.1936, 0.1086, 0.7595], ["O", 0.3014, 0.8266, 0.8252], ["O", 0.0684, 0.8138, 0.7129], ["O", 0.7075, 0.4417, 0.8363], ["O", 0.4817, 0.9864, 0.9609], ["O", 0.6664, 0.6416, 0.923], ["Si", 0.6681, 0.8719, 0.7559], ["Si", 0.9504, 0.7341, 0.6888], ["O", 0.7972, 0.9134, 0.925], ["O", 0.2281, 0.1356, 0.8938], ["Si", 0.6472, 0.7756, 0.9304], ["O", 0.9372, 0.4086, 0.6436], ["O", 0.5554, 0.8939, 0.6818], ["O", 0.4579, 0.4548, 0.9627], ["O", 0.0276, 0.3316, 0.7886], ["B", 0.7733, 0.4003, 0.8552], ["O", 0.2621, 0.9178, 0.7528], ["Si", 0.3923, 0.4828, 0.8418], ["O", 0.4738, 0.3449, 0.9114], ["Si", 0.9301, 0.788, 0.8048], ["O", 0.2451, 0.4333, 0.8255], ["O", 0.1033, 0.5998, 0.91], ["O", 0.6268, 0.1421, 0.7003], ["Si", 0.3293, 0.0091, 0.6621], ["O", 0.1887, 0.2608, 0.9629], ["O", 0.9116, 0.4892, 0.8633], ["B", 0.4306, 0.8848, 0.8373], ["O", 0.753, 0.0958, 0.9011], ["O", 0.0112, 0.8474, 0.7741], ["O", 0.0271, 0.2098, 0.7404], ["O", 0.6637, 0.4079, 0.7379], ["O", 0.8621, 0.3597, 0.9129], ["Si", 0.8434, 0.0769, 0.9274], ["O", 0.0083, 0.0644, 0.6476], ["Si", 0.0304, 0.8672, 0.949], ["Si", 0.3323, 0.301, 0.8928], ["O", 0.5992, 0.7712, 0.9631], ["O", 0.0034, 0.5604, 0.9634], ["O", 0.7806, 0.6518, 0.8], ["O", 0.7051, 0.4894, 0.6385], ["O", 0.0022, 0.9818, 0.9631], ["O", 0.5895, 0.3909, 0.7859], ["O", 0.2691, 0.3318, 0.7786], ["O", 0.5401, 0.7729, 0.9065], ["Si", 0.5271, 0.7478, 0.6667], ["O", 0.2171, 0.8636, 0.6478], ["O", 0.6781, 0.4414, 0.9515], ["O", 0.5921, 0.1853, 0.9204], ["O", 0.6499, 0.8288, 0.8502], ["O", 0.6267, 0.9902, 0.7468], ["O", 0.0572, 0.8836, 0.9143], ["Si", 0.4554, 0.0772, 0.9382], ["O", 0.4211, 0.2924, 0.7484], ["O", 0.2512, 0.73, 0.7172], ["O", 0.3763, 0.3508, 0.8602], ["O", 0.8187, 0.2564, 0.7481], ["O", 0.9895, 0.6401, 0.6679], ["O", 0.1584, 0.8606, 0.9633], ["B", 0.9448, 0.0475, 0.8205], ["Si", 0.6528, 0.5047, 0.8114], ["Si", 0.5155, 0.7667, 0.8723], ["O", 0.5286, 0.6573, 0.6941], ["Si", 0.1755, 0.9672, 0.7733], ["O", 0.8351, 0.4143, 0.6967], ["Si", 0.9298, 0.0645, 0.723], ["Si", 0.188, 0.8738, 0.8314], ["O", 0.549, 0.9607, 0.8211], ["Si", 0.7214, 0.4614, 0.7059], ["B", 0.471, 0.6447, 0.7207]]}, "definitions": "The barrier for holes is the channel's valence edge less the insulator's, and that for electrons is the insulator's conduction edge less the channel's. By our own rule, the glass's valence edge passes over one filled level for every 20 anions, which in oxides usually puts it 0.2 to 0.7 eV under the highest, and with nitrogen can put it further. Its conduction edge passes over up to as many empty levels that are spread over fewer than ten atoms.", "run_times": ["r²SCAN and HSE06 on the channel's crystal (4 atoms): 11 s on 16 vCPUs (Intel Xeon).", "melt, quench and vibrations of the glass with PET-MAD, 6 runs (116 atoms): 1,017 to 2,958 s each on 4 vCPUs (AMD EPYC, Intel Xeon).", "r²SCAN relaxation of the glass in the DFT code, 6 runs (116 atoms): 87 to 425 s each on 16 vCPUs (AMD EPYC, Intel Xeon).", "levels of the glass in the DFT code, once with HSE06 and twice with dielectric-dependent PBE0, 6 runs (116 atoms): 215 to 599 s each on 16 vCPUs (AMD EPYC, Intel Xeon).", "melt and quench of the insulator on the channel with PET-MAD, 10 runs (293 atoms): 1,166 to 1,856 s each on 16 vCPUs (AMD EPYC).", "r²SCAN relaxation of the stack in the DFT code, 10 runs (383 atoms): 202 to 1,067 s each on 16 vCPUs (AMD EPYC, Intel Xeon)."]}